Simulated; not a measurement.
{"material": "amorphous As₂₇Se₇₃", "family": "selector and phase-change alloys", "design": {"base": "Se", "second": "As", "second_percent": 27, "third": null, "third_percent": 0, "fourth": null, "fourth_percent": 0}, "nominal_atomic_percent": {"As": 27.0, "Se": 73.0}, "method": "One cell of this glass, which learned potentials quenched from the melt and DFT then relaxed. One cell's values scatter about the glass's. The melts were cooled under a load, which was chosen to bring six trial glasses near their measured densities. So fast a quench leaves more disorder than a real glass has, and the composition may really crystallise or unmix. VASP then calculated the cells in r²SCAN+rVV10 at one k-point, without spin. A learned potential proposes how the ions follow a strain or a field, and directions in which it slides are pinned. That can leave one cell's modulus a fifth too high. The moduli are Voigt's averages, an upper bound. Neighbours are counted within 0.4 Å of the sum of their covalent radii but not across four-membered rings, and their means are over the atoms. The mean bond length averages each kind of bond's median. The formation energy is from the elements' crystals and molecules, with no correction. The electrons' responses are plain r²SCAN's. The spectrum is of independent electrons on a finer mesh, with the empty bands raised by HSE06's shift. Tauc's line is fitted where α is 100,000 to 400,000 per cm. The index is at 1550 nm, from that spectrum alone. The index leaves out the defects' absorption, below the Tauc gap or under 0.25 eV in r²SCAN. A nearly gapless cell's index can be a fifth from the others'.", "check_against_measurements": {"summary": "Against measurements on chalcogenide films and glasses, this method's mean error, and its root-mean-square error in a change, were: density 3% low and 4% (32 cases, and 1 with no value); Young's modulus 14% low and 20% (32 cases); index 7% high and 11% (18 cases); dielectric constant κ 4% high and 24% (8 cases, and 2 with no value); Tauc gap 22% low and 29% (27 cases). Over amorphous materials of all sorts, they were 1% high and 2% for 50 bond lengths, and 1% high and 13% for 53 coordination numbers. Between like materials the Tauc gap did no better than predicting no change. There were too few cases to judge dielectric constant κ. No formation energy or thermal conductivity was compared.", "properties": {"density": {"bar": "met", "least_change_taken_as_resolved": "10%"}, "Young's modulus": {"bar": "missed, with an error in a change of 20%, against a bar of 13% and 44% for predicting no change", "least_change_taken_as_resolved": "22%"}, "refractive index": {"bar": "missed, with an error in a change of 11%, against a bar of 3.5% and 22% for predicting no change", "least_change_taken_as_resolved": "13%"}, "mean bond length": {"bar": "missed, with an error in a change of 2.7% among films, against a bar of 2% and 22% for predicting no change", "least_change_taken_as_resolved": "4%"}, "mean coordination number": {"bar": "missed, with an error in a change of 13% (15% among films), against a bar of 10% and 69% for predicting no change", "least_change_taken_as_resolved": "17%"}}, "failed": {"Tauc gap, between like materials": "an error in a change of 29%, against a bar of 9% and 24% for predicting no change"}}, "atoms_in_the_cell": {"As": 26, "Se": 71}, "density_g_per_cm3": 4.438, "youngs_modulus_gpa": 16.582, "mean_coordination": 2.247, "mean_bond_length_angstrom": 2.409, "formation_energy_ev_per_atom": 0.006, "bulk_modulus_gpa": 13.486, "shear_modulus_gpa": 6.402, "failures": [], "structure_from_the_learned_potential": {"cubic_cell_side_angstrom": 14.142, "positions_angstrom": {"As": [[4.884, 7.913, 4.453], [6.948, 5.285, 6.498], [5.385, 1.099, 1.43], [3.748, 3.778, 3.443], [13.813, 4.158, 8.544], [6.914, 5.355, 13.599], [1.987, 0.387, 11.615], [9.83, 6.388, 8.672], [2.948, 1.777, 7.895], [10.705, 5.209, 13.575], [10.881, 13.231, 13.005], [6.057, 10.142, 0.714], [0.172, 6.212, 13.116], [2.955, 9.036, 7.826], [13.502, 2.812, 12.024], [9.658, 11.358, 9.591], [5.565, 8.144, 11.857], [6.301, 1.069, 7.24], [10.809, 1.077, 10.162], [2.514, 12.503, 8.654], [4.794, 3.444, 11.675], [10.779, 11.34, 3.323], [13.832, 0.614, 4.132], [8.265, 8.432, 2.883], [13.178, 4.044, 5.036], [9.976, 12.876, 6.122]], "Se": [[5.633, 7.892, 1.04], [1.547, 14.061, 7.159], [1.559, 8.788, 11.226], [13.375, 2.449, 6.842], [11.727, 10.997, 13.534], [11.966, 12.082, 9.596], [2.557, 9.163, 13.344], [0.287, 2.839, 3.364], [12.009, 11.79, 5.418], [11.061, 1.647, 1.496], [10.265, 9.128, 4.168], [1.17, 10.643, 7.77], [4.471, 1.767, 5.93], [4.816, 6.343, 6.389], [8.759, 12.429, 4.107], [12.293, 5.958, 11.83], [3.322, 13.034, 12.946], [6.198, 10.379, 12.454], [8.069, 2.019, 5.766], [13.833, 9.187, 1.714], [1.034, 10.509, 0.325], [6.76, 4.123, 8.623], [10.063, 9.531, 12.74], [10.201, 5.853, 4.271], [5.987, 12.953, 6.28], [7.63, 6.923, 11.864], [8.471, 10.269, 1.348], [5.964, 8.592, 9.497], [10.619, 9.252, 10.43], [6.755, 11.368, 7.778], [0.573, 7.07, 6.81], [7.174, 2.208, 3.595], [1.277, 8.765, 3.47], [14.064, 0.679, 12.999], [3.239, 2.027, 1.813], [1.052, 12.591, 10.578], [6.125, 4.271, 3.083], [10.241, 4.202, 7.675], [11.322, 7.831, 7.437], [11.538, 6.909, 2.503], [3.748, 11.821, 2.257], [4.808, 4.927, 9.697], [1.583, 6.45, 11.15], [7.125, 3.279, 12.269], [10.911, 3.627, 4.215], [8.754, 12.266, 12.299], [0.354, 13.402, 2.255], [2.995, 5.627, 2.048], [1.38, 6.446, 3.634], [8.765, 0.216, 9.232], [0.965, 2.883, 10.089], [9.711, 13.998, 0.828], [9.19, 10.773, 7.182], [6.793, 9.352, 4.593], [11.485, 0.695, 3.753], [5.455, 13.283, 2.858], [10.728, 3.446, 9.898], [7.651, 14.109, 11.306], [12.155, 0.032, 8.46], [13.35, 7.713, 8.629], [10.443, 2.921, 13.148], [4.263, 0.705, 9.508], [5.151, 0.33, 13.318], [3.572, 9.652, 5.556], [12.299, 5.09, 1.285], [1.673, 5.129, 7.572], [1.865, 12.18, 3.619], [4.472, 10.427, 9.239], [8.217, 7.291, 7.165], [4.525, 5.232, 13.322], [0.772, 3.925, 13.604]]}}, "structure_relaxed_by_dft": {"cubic_cell_side_angstrom": 14.139, "positions_angstrom": {"As": [[4.802, 7.83, 4.584], [6.913, 5.263, 6.682], [5.417, 0.847, 1.337], [3.717, 3.451, 3.11], [13.73, 4.26, 8.56], [6.67, 5.338, 13.759], [2.157, 0.358, 11.617], [9.806, 6.333, 8.723], [3.068, 1.931, 7.977], [10.767, 5.5, 13.854], [11.04, 13.337, 12.86], [6.046, 10.317, 0.695], [0.201, 6.162, 13.064], [2.806, 8.966, 7.881], [13.496, 2.714, 12.02], [9.717, 11.257, 9.56], [5.688, 8.172, 12.142], [6.429, 1.215, 7.393], [11.115, 0.916, 9.897], [2.671, 12.548, 8.555], [4.492, 3.527, 11.722], [10.69, 11.172, 3.276], [13.585, 0.35, 4.394], [8.116, 8.369, 2.922], [13.113, 4.001, 4.975], [10.168, 13.377, 5.718]], "Se": [[5.354, 8.097, 0.977], [1.981, 14.132, 6.931], [1.382, 8.664, 11.028], [13.19, 2.552, 6.91], [11.782, 11.085, 13.452], [12.061, 11.904, 9.382], [2.612, 8.986, 13.055], [0.084, 2.505, 3.442], [11.903, 11.727, 5.347], [11.736, 2.072, 0.78], [10.044, 9.05, 4.278], [1.221, 10.79, 7.672], [4.724, 2.378, 6.225], [4.775, 6.372, 6.605], [8.777, 12.455, 3.935], [12.231, 5.872, 11.924], [3.215, 12.783, 12.936], [6.394, 10.432, 12.41], [8.138, 2.069, 5.745], [13.97, 8.971, 1.54], [1.224, 10.321, 0.221], [6.846, 4.201, 8.923], [10.155, 9.593, 12.678], [10.16, 5.959, 4.28], [6.03, 13.121, 6.406], [7.682, 6.841, 12.096], [8.435, 10.171, 1.329], [5.706, 8.281, 9.678], [10.706, 9.158, 10.396], [6.797, 11.535, 7.911], [0.504, 7.066, 6.669], [7.27, 2.049, 3.556], [1.33, 8.539, 3.36], [0.105, 0.623, 12.97], [3.437, 2.148, 1.074], [1.072, 12.79, 10.357], [6.115, 4.069, 3.023], [10.029, 4.097, 7.721], [11.224, 7.761, 7.366], [11.529, 7.115, 2.616], [3.542, 11.802, 2.456], [4.744, 4.924, 9.682], [1.417, 6.306, 10.958], [6.758, 3.238, 12.47], [10.817, 3.726, 4.156], [8.718, 12.734, 12.481], [0.012, 13.208, 2.41], [2.902, 5.419, 1.976], [1.343, 6.224, 3.634], [8.973, 0.158, 9.124], [0.864, 2.858, 10.071], [10.801, 14.106, 1.018], [9.011, 10.807, 7.305], [6.66, 9.338, 4.608], [11.242, 0.861, 4.189], [5.009, 13.488, 3.191], [10.904, 3.326, 9.799], [8.04, 0.478, 11.277], [12.322, 13.928, 8.126], [13.311, 7.987, 8.395], [10.059, 3.175, 13.593], [4.491, 0.883, 9.562], [5.277, 13.736, 13.439], [3.532, 9.608, 5.661], [12.468, 5.316, 1.395], [1.618, 5.128, 7.513], [1.563, 11.931, 3.684], [4.355, 10.167, 9.416], [8.117, 7.29, 7.31], [4.326, 5.534, 13.152], [0.759, 3.871, 13.584]]}}, "run_times": ["melt and quench on a learned NEP in LAMMPS, and an anneal on PET-MAD-S 1.6, 6 runs (97 to 103 atoms): 1,077 to 1,174 s each on 4 vCPUs (AMD EPYC).", "r²SCAN+rVV10 relaxation in VASP, 6 runs (97 to 103 atoms): 555 to 2,045 s each on 16 vCPUs (AMD EPYC).", "r²SCAN response to a field in VASP, 2 runs (97 atoms): 2,065 to 2,192 s each on 16 vCPUs (AMD EPYC).", "r²SCAN+rVV10 force constants in VASP, 2 runs (97 atoms): 544 to 686 s each on 16 vCPUs (AMD EPYC).", "r²SCAN+rVV10 elastic constants in VASP, 6 runs (97 to 103 atoms): 584 to 1,837 s each on 16 vCPUs (AMD EPYC, Intel Xeon).", "HSE06 levels in VASP, 4 runs (97 to 103 atoms): 159 to 267 s each on 16 vCPUs (AMD EPYC).", "r²SCAN optical spectrum in VASP, 4 runs (97 to 103 atoms): 513 to 1,028 s each on 16 vCPUs (AMD EPYC).", "r²SCAN response to a field in VASP, with no result, 2 runs: 96 to 119 s each on 16 vCPUs (AMD EPYC)."]}